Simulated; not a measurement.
{"formula": "RhIrPt2", "space_group": "Pmm2", "property": "Bader charges", "method": {"name": "r²SCAN, with Bader's analysis of the density", "program": "our DFT code", "known_error": "In our tests on over 100 crystals, our DFT code's and VASP's mean charges of an element differed by 0.01 e in the median, and by about 0.3 e at most, in perchlorates, where our DFT code's match a calculation with all the electrons."}, "notes": ["A Bader charge is not an oxidation state: in a salt it's usually smaller, and in an alloy it also counts how the atoms share the space.", "Our own script averages the atoms' charges, and gives any maximum of the density on a bond between two like atoms of a non-metal or metalloid to those atoms.", "Electrons between the atoms, as in an electride, count as an atom's unless the density has a maximum there.", "The values leave out spin–orbit coupling."], "structure": {"cell": {"a": 2.748, "b": 3.865, "c": 5.505}, "sites": [["Rh", "1a", 0, 0, 0], ["Ir", "1d", 0.5, 0.5, 0.2345], ["Pt", "1a", 0, 0, 0.4858], ["Pt", "1d", 0.5, 0.5, 0.7454]], "relaxed_in": "r²SCAN", "starting_structure": "a calculated one from the Alexandria database"}, "values": {"mean_charges_e": {"Rh": 0.2, "Ir": 0.05, "Pt": -0.13}, "mean_basin_volumes_Å3": {"Rh": 13.2, "Ir": 14.8, "Pt": 15.2}}, "ground_state": {"method": "r²SCAN", "program": "our DFT code", "energy_above_hull_meV_per_atom": 36, "magnetic_order": "none"}, "run_times": {"this_property": ["Our DFT code, r²SCAN single point with Bader charges (4 atoms, 3,564 k-points): 77 s on 4 vCPUs (Intel Xeon)."]}}